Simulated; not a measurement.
{"formula": "Ac3Si2O7Cl3", "space_group": "P2_1", "property": "relaxed structure and formation energy", "method": {"name": "r²SCAN", "program": "dft", "known_error": "On oxides and halides in our tests, it missed measured formation enthalpies by 0.07 eV per atom and volumes by 1% on average."}, "notes": ["A learned potential took the relaxation's first steps, and DFT finished it. No distortion of lower symmetry was looked for, except any that an order of spins or orbitals brings, so the crystal may be unstable against one.", "The values with spin–orbit coupling rest on a further run, with no atom moved. All the others leave it out.", "The hull is built from a list of measured and predicted phases of these elements, in the same method. Most of those were relaxed by a learned potential and then loosely by DFT, which in a few left the potential's cell as it was.", "A label such as Ac1 counts that element's sites, in the structure's order.", "The formation energy is relative to fcc Ac, diamond Si, O₂ molecules and Cl₂ molecules.", "Our list of phases has no other structure of this formula, so none was compared.", "Actinium has no stable isotope, so this crystal is radioactive.", "The gap in r²SCAN is typically 20 to 30% too narrow, by our tests."], "structure": {"cell": {"a": 5.5, "b": 12.43, "c": 8.129, "beta": 108.95}, "sites": [["Ac", "2a", 0.0097, 0, 0.4227], ["Ac", "2a", 0.2747, 0.027, 0.973], ["Ac", "2a", 0.4223, 0.7443, 0.3009], ["Si", "2a", 0.2237, 0.3415, 0.9334], ["Si", "2a", 0.3976, 0.4512, 0.311], ["O", "2a", 0.0739, 0.8826, 0.137], ["O", "2a", 0.1191, 0.4989, 0.3033], ["O", "2a", 0.2595, 0.2163, 0.9024], ["O", "2a", 0.3707, 0.3804, 0.1342], ["O", "2a", 0.3737, 0.4043, 0.8162], ["O", "2a", 0.403, 0.0478, 0.6991], ["O", "2a", 0.4545, 0.889, 0.5113], ["Cl", "2a", 0.0128, 0.2521, 0.495], ["Cl", "2a", 0.1699, 0.6305, 0.9348], ["Cl", "2a", 0.4552, 0.1201, 0.3406]], "relaxed_in": "r²SCAN", "before_relaxation": {"source": "a guess, made by putting other elements into another crystal's structure, and relaxing or resizing it with learned potentials", "space_group": "P2_1", "cell": {"a": 5.489, "b": 12.395, "c": 8.104, "beta": 109.16}, "sites": [["Ac", "2a", 0.0074, 0, 0.4221], ["Ac", "2a", 0.2665, 0.0298, 0.9739], ["Ac", "2a", 0.4265, 0.7457, 0.3016], ["Si", "2a", 0.217, 0.343, 0.933], ["Si", "2a", 0.3938, 0.4532, 0.3115], ["O", "2a", 0.0785, 0.8864, 0.1441], ["O", "2a", 0.1208, 0.5063, 0.3039], ["O", "2a", 0.243, 0.2172, 0.8995], ["O", "2a", 0.3498, 0.3784, 0.1368], ["O", "2a", 0.377, 0.4041, 0.8215], ["O", "2a", 0.4001, 0.0462, 0.7011], ["O", "2a", 0.4652, 0.8906, 0.5093], ["Cl", "2a", 0.0063, 0.2534, 0.4911], ["Cl", "2a", 0.1803, 0.6318, 0.9336], ["Cl", "2a", 0.4474, 0.1227, 0.3375]]}}, "values": {"formation_energy_eV_per_atom": -3.372, "energy_above_hull_meV_per_atom": 0, "cohesive_energy_eV_per_atom": 6.28, "band_gap_eV": 5.88, "gap_is_direct": true, "least_direct_gap_eV": 5.88, "density_g_per_cm3": 6.04, "volume_Å3_per_atom": 17.52, "magnetic_order": "none", "formation_energy_with_spin_orbit_eV_per_atom": -3.368, "band_gap_with_spin_orbit_eV": 5.85, "least_direct_gap_with_spin_orbit_eV": 5.85, "dimensions_of_bonding": 3, "is_polar": true, "nearest_neighbours_Å": {"Si–O": 1.6, "Ac–O": 2.42, "Ac–Cl": 3.01}, "neighbours": {"Ac1": "5 O at 2.55 to 2.86 Å and 5 Cl at 3.12 to 3.26 Å [1 more O at 3.63 Å]", "Ac2": "6 O at 2.42 to 3.00 Å and 3 Cl (1 at 3.05, 1 at 3.06 and 1 at 3.17 Å)", "Ac3": "6 O (5 at 2.45 to 2.79 and 1 at 3.48 Å), 4 Cl at 3.01 to 3.33 Å and 1 Si at 3.36 Å [1 more O at 3.59 Å]", "Si1 and Si2": "4 O at 1.60 to 1.65 Å [SiO₄ tetrahedron, angles 103 to 114°]", "O1, O5 and O6": "1 Si at 1.63 to 1.65 Å and 3 Ac at 2.56 to 2.86 Å", "O2": "1 Si at 1.62 Å and 3 Ac (1 at 2.55, 1 at 2.59 and 1 at 3.48 Å)", "O3": "1 Si at 1.60 Å and 2 Ac at 2.42 and 2.79 Å", "O4": "2 Si at 1.64 and 1.65 Å (154° apart) and 1 Ac at 3.00 Å", "O7": "1 Si at 1.61 Å and 2 Ac at 2.45 and 2.70 Å", "Cl1, Cl2 and Cl3": "4 Ac at 3.01 to 3.33 Å"}, "shortest_distances_of_other_pairs_Å": {"Si–Si": 3.21, "Ac–Si": 3.33}, "lowest_mixture_of_other_formulas": [{"formula": "Ac3Si2O8Cl", "space_group": "C2/c", "share_of_atoms": 0.7, "formation_energy_eV_per_atom": -3.539, "structure_is_by_analogy": true}, {"formula": "AcCl3", "space_group": "P6_3/m", "share_of_atoms": 0.2, "formation_energy_eV_per_atom": -2.89, "structure_is_from": "the Materials Project"}, {"formula": "SiO2", "space_group": "P3_221", "share_of_atoms": 0.1, "formation_energy_eV_per_atom": -3.021, "structure_is_from": "the Materials Project"}], "energy_above_that_mixture_meV_per_atom": -15}, "notes_on_the_results": {"notes": ["Through its 5 O and 5 Cl, Ac1 shares faces with 5 Ac, edges with 2 Ac and 2 Si, and corners with 5 Ac and 1 Si. Through its 6 O and 3 Cl, Ac2 shares faces with 3 Ac, edges with 3 Ac and 2 Si, and corners with 3 Ac and 3 Si. Through its 6 O and 4 Cl, Ac3 shares faces with 4 Ac, edges with 3 Ac and 2 Si, and corners with 4 Ac and 2 Si. Through its 4 O, each Si shares edges with 3 Ac, and corners with 3 Ac and 1 Si (Si–O–Si 154°).", "No moments survive from a start with parallel spins.", "The band gap is direct, at Γ. The valence bands are as high at a point near k = (0.14, 0, 0.08), to within 0.01 eV. Here k is in the reciprocal axes of the conventional cell."]}, "run_times": {"relaxation_and_ground_state": ["The learned potential PET-MAD, first guess at the structure, which DFT may not use (30 atoms): 12 s on 4 vCPUs (AMD EPYC).", "r²SCAN single point, 2 runs (30 atoms): 32 s (24 k-points, spin-polarised) and 47 s (90 k-points) on 16 vCPUs.", "r²SCAN single point (30 atoms, 12 k-points): 44 s on 4 vCPUs (Intel Xeon).", "r²SCAN relaxation (30 atoms, 24 k-points, 9 steps): 3.6 min on 16 vCPUs (Intel Xeon).", "r²SCAN single point with band energies, 2 runs (30 atoms, 24 k-points): 35 s (bands at 41 k-points) and 39 s (bands at 15 k-points) on 16 vCPUs.", "r²SCAN+SOC single point with band energies (30 atoms, 12 k-points, bands at 13 k-points): 3.6 min on 16 vCPUs (Intel Xeon).", "Together these used 2.7 vCPU-hours."]}}